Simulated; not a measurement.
{"formula": "LaYZnIn", "space_group": "F-43m", "property": "relaxed structure and formation energy", "method": {"name": "r²SCAN", "program": "dft", "known_error": "On alloys and other crystals with few anions or none in our tests, it missed measured formation enthalpies by 0.05 eV per atom and volumes by 1.5% on average. Its competing phases and elements may have used any of our builds. Put on one zero, their energies agreed within 0.13 meV per atom in nine of ten, but about one magnetic run in fifty ended in another state."}, "notes": ["A learned potential took the relaxation's first steps, and DFT finished it. No distortion of lower symmetry was looked for, except any that an order of spins or orbitals brings, so the crystal may be unstable against one.", "The hull is built from a list of measured and predicted phases of these elements, in the same method. Most of those were relaxed by a learned potential and then loosely by DFT, which in a few left the potential's cell as it was.", "In our tests the cohesive energies of 22 transition metals missed by 0.4 eV per atom on average, and a compound carries its elements' errors in proportion.", "The states at the Fermi level are averaged over about 0.1 eV.", "Our list of phases has no other structure of this formula, so none was compared."], "values": {"formation_energy_eV_per_atom": -0.477, "energy_above_hull_meV_per_atom": 57, "cohesive_energy_eV_per_atom": 3.46, "band_gap_eV": 0.0, "states_at_fermi_level_per_eV_per_atom": 0.8, "unenhanced_sommerfeld_coefficient_mJ_per_K2_per_mol_of_atoms": 1.88, "density_g_per_cm3": 6.27, "volume_Å3_per_atom": 27.03, "magnetic_order": "none", "list_of_orders": [{"order": "parallel spins", "energy_meV_per_magnetic_atom": -1.1}, {"order": "no moments", "energy_meV_per_magnetic_atom": 0}], "dimensions_of_bonding": 3, "is_polar": false, "nearest_neighbours_Å": {"La–In": 3.27, "La–Zn": 3.27, "Y–Zn": 3.27}, "neighbours": {"La": "4 Zn at 3.27 Å, 4 In at 3.27 Å and 6 Y at 3.78 Å", "Y": "4 Zn at 3.27 Å, 4 In at 3.27 Å and 6 La at 3.78 Å", "Zn": "4 La at 3.27 Å and 4 Y at 3.27 Å", "In": "4 La at 3.27 Å and 4 Y at 3.27 Å"}, "shortest_distances_of_other_pairs_Å": {"Zn–In": 3.78}, "lowest_mixture_of_other_formulas": [{"formula": "YZn2", "space_group": "Imma", "share_of_atoms": 0.321, "formation_energy_eV_per_atom": -0.453, "structure_is_by_analogy": true}, {"formula": "La2Y3In4", "space_group": "P2_1/c", "share_of_atoms": 0.321, "formation_energy_eV_per_atom": -0.635, "structure_is_by_analogy": true}, {"formula": "La5In3", "space_group": "I4/mcm", "share_of_atoms": 0.286, "formation_energy_eV_per_atom": -0.547, "structure_is_by_analogy": true}, {"formula": "YZn", "space_group": "Pm-3m", "share_of_atoms": 0.071, "formation_energy_eV_per_atom": -0.385, "structure_is_from": "the Materials Project"}], "energy_above_that_mixture_meV_per_atom": 57}, "structure": {"cell": {"a": 7.562}, "sites": [["La", "4a", 0, 0, 0], ["Y", "4b", 0.5, 0.5, 0.5], ["Zn", "4c", 0.25, 0.25, 0.25], ["In", "4d", 0.75, 0.75, 0.75]], "relaxed_in": "r²SCAN", "before_relaxation": {"source": "a calculated one from the Alexandria database", "space_group": "F-43m", "cell": {"a": 7.582}, "sites": [["La", "4a", 0, 0, 0], ["Y", "4b", 0.5, 0.5, 0.5], ["Zn", "4c", 0.25, 0.25, 0.25], ["In", "4d", 0.75, 0.75, 0.75]]}}, "notes_on_the_results": {"notes": ["The formation energy is relative to double hcp La, hcp Y (ferromagnetic in r²SCAN, unlike the real metal; the moments lower that metal by about 40 meV per Y atom), hcp Zn and tetragonal In.", "This is the lowest state found from five collinear starts. The list's distances and energies, per La or Y atom, are from rougher runs with fewer k-points, on the structure relaxed from parallel spins. With the two compared states relaxed and with the full k-points, the lowest of them loses its moments."]}, "run_times": {"relaxation_and_ground_state": ["The learned potential PET-MAD, first guess at the structure, which DFT may not use (4 atoms): 16 s on 4 vCPUs (Intel Xeon).", "r²SCAN single point, 9 runs: from 6 s (4 atoms, 432 k-points, light settings) to 47 s (8 atoms, 256 k-points, spin-polarised, light settings) on 4 vCPUs (Intel Xeon), summing to 2.4 min.", "r²SCAN relaxation, 2 runs (4 atoms): 12 s (7×7×7 k-mesh, 4 steps) and 16 s (2,000 k-points, 2 steps) on 4 vCPUs (Intel Xeon).", "r²SCAN relaxation, 2 runs (4 atoms, 2,000 k-points, spin-polarised, 2 steps): 14 to 19 s each on 16 vCPUs (Intel Xeon).", "r²SCAN single point with band energies (4 atoms, 432 k-points, bands at 72 k-points): 18 s on 4 vCPUs (Intel Xeon).", "Together these used 22 vCPU-minutes."]}}